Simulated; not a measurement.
{"step": "O–H → H on another O, sought towards the channel's middle, in a cell of charge +1", "site": "one of the stack's own O atoms", "place": "0.7 Å into the amorphous HfO₂ from interface 2, amorphous InGaZnO₄ over amorphous HfO₂", "stack": "amorphous HfO₂ on amorphous InGaZnO₄", "series": ["a proton's hop in amorphous HfO₂, towards the channel's middle, in a stack of amorphous HfO₂ on amorphous InGaZnO₄, by its depth at interface 2, amorphous InGaZnO₄ over amorphous HfO₂"], "model": "The clean cell has 260 atoms and is 11.0 × 11.0 Å in the plane. It repeats 14 Å of amorphous InGaZnO₄ and 12 Å of amorphous HfO₂, with no vacuum. The periodic stack has 14 Å of amorphous InGaZnO₄ and 12 Å of amorphous HfO₂, with two abrupt interfaces and no hydrogen. Both glasses were melted and quenched together, with walls to keep their cations from mixing, on the learned potential NEP89, and then annealed on the learned potential PET-MAD, while a restraint kept the layers from polarising along the normal. This one was chosen from 8 that r²SCAN relaxed, by their energies, gaps, built-in fields and odd coordinations. r²SCAN aged it by keeping whichever of 280 local disturbances lowered it, and relaxed its atoms and its period at a fixed area. It is one model of many possible local structures.", "method": "Plane-wave PAW DFT in our DFT code, with waves that fade out about a cutoff of 510 eV and end at 561, the one k-point (¼, ¼, ¼) and 0.01 eV of Gaussian smearing. A model of springs sketched routes for this step, with its possible partners and the sides from which they meet. A learned potential followed those, and proposed 4 routes. The meta-GGA r²SCAN took a single point at each one's top, and relaxed the ends of the lowest 3, with all atoms free in a fixed lattice. It ran a climbing-image nudged elastic band of five inner images on 1 of them. The screened hybrid HSE06 then relaxed that route's ends and band again. The values in the double range-separated hybrid HISS are single points on HSE06's structures. A charge's periodic images are removed by this study's own solution of Komsa and Pasquarello's model for layered dielectrics. A band edge is the bulk's in the same functional, lined up by the potential in its layer. Every functional's start, top and end were solved with a search for lower electronic states. This is one step at one site of one model, and another mechanism can be lower. The energies have no vibrations, tunnelling or temperature.", "known_errors": "Against 10 measured activation energies of H₂'s reaction with dangling bonds and of the H's loss, with zero-point terms, HSE06 was 0.35 eV off on average (16% of their size). That missed our marks, but beat predicting no change between like cases. The others' mean misses were: HISS 0.36 eV (17%), r²SCAN 0.39 eV (18%). At the Si and Ge of a channel, its barriers counted from H₂ in the gas were on average 0.33 eV too low (21%), and its energies to free an H atom 0.48 eV too high (18%). Some of the measured barriers count from H₂ dissolved in the oxide, which could move that first error by 0.1 eV (6%) either way. Those are all in Si, SiGe, SiC or SiO₂, and no other material's, passivant's or step's energy was checked. In 162 cases drawn at random, a wider search from another seed found a top over 0.1 eV lower in r²SCAN for 11, by up to 1.05 eV (65% of its barrier). In 124 cases, VASP's r²SCAN barrier on the same structures differed by 0.01 eV on average (0.9%).", "notes": ["In r²SCAN another route's start, with the reactants placed otherwise, lies 0.08 eV under this one's, so the barrier from there is that much higher.", "The two paths differ in whether Zn53–O67 and Zn53–O99 change, so some of the functionals' spread may come from that."], "conventions": "The reaction energy is the end's less the start's. Each is this route's own local minimum, with the reactants or the products side by side, and their lowest form can lie well under it. Atoms keep their numbers in the clean stack, but for added ones and the site's own H, which follow those, and z runs across the layers. Each near atom is given in one periodic image, so a bond may cross the cell's edge. An IAO charge is an atom's charge in our DFT code's intrinsic atomic orbitals. This thin cell's gap is wider than the bulk's, so it can hold a carrier on atoms that it would leave in a thick layer.", "bonds_in_HSE06": {"broken": ["In39–O204", "Zn53–O67", "O204–H261"], "formed": ["Zn53–O99", "O96–H261", "Hf145–O204"]}, "barrier_eV": {"HSE06": 0.12, "HISS": 0.15, "r²SCAN": 0.12}, "reverse_barrier_eV": {"HSE06": 0.67, "HISS": 0.73, "r²SCAN": 0.63}, "reaction_energy_eV": {"HSE06": -0.56, "HISS": -0.59, "r²SCAN": -0.52}, "agreement_of_the_functionals": {"spread_of_the_barrier": "0.03 eV, or 25% of HSE06's barrier", "all_give_the_reaction_energy_one_sign": true}, "paths": {"HSE06": {"distance_along_it_angstrom": [0.0, 0.47, 0.89, 1.26, 1.64, 2.07, 2.47], "uncorrected_energy_eV": [0.0, 0.12, -0.12, -0.34, -0.5, -0.55, -0.56], "lengths_angstrom": {"In39–O204": [2.38, 2.28, 2.27, 2.34, 2.5, 2.72, 2.86], "Zn53–O67": [2.07, 2.09, 2.1, 2.12, 2.15, 2.23, 2.42], "Zn53–O99": [3.01, 2.98, 2.92, 2.83, 2.7, 2.54, 2.28], "O96–H261": [1.67, 1.22, 1.0, 0.98, 0.97, 0.96, 0.96], "Hf145–O204": [3.09, 3.12, 2.77, 2.4, 2.18, 2.1, 2.07], "O204–H261": [1.0, 1.21, 1.7, 2.0, 2.25, 2.45, 2.59]}}, "r²SCAN": {"distance_along_it_angstrom": [0.0, 0.47, 0.78, 1.11, 1.46, 1.83, 2.13], "uncorrected_energy_eV": [0.0, 0.12, -0.05, -0.25, -0.44, -0.51, -0.52], "lengths_angstrom": {"In39–O204": [2.38, 2.29, 2.28, 2.32, 2.44, 2.62, 2.77], "O96–H261": [1.68, 1.22, 1.02, 0.99, 0.97, 0.97, 0.97], "Hf145–O204": [3.07, 3.09, 2.85, 2.5, 2.23, 2.13, 2.1], "O204–H261": [1.0, 1.23, 1.6, 1.89, 2.15, 2.35, 2.48]}}}, "hydrogen's_vibrations_in_r²SCAN": {"moving_atoms_with_all_others_held": ["H261"], "harmonic_modes_per_cm": {"start": [1063, 1242, 2819], "top": ["725i", 1385, 1497], "end": [764, 918, 3558]}, "zero_point_energy_to_add_eV": {"barrier": {"H": -0.139, "D": -0.098}, "reverse_barrier": {"H": -0.146, "D": -0.103}, "reaction_energy": {"H": 0.007, "D": 0.005}}}, "rates": {"about": "Estimates as (kT/h) exp(−barrier/kT), with any zero-point term above, and with no entropy or tunnelling. They are for atoms that already lie as at that end, so the supply of a reactant isn't in them. A barrier under 0.15 eV has none, nor has a path with no top between its ends, or an end that is held or that lies over a dip. The isotope ratio is from the harmonic partition functions of the modes above. An error of 0.1 eV is a factor of 18 at 125 °C, and of 6 at 400 °C.", "reverse at 125 °C": {"log10_per_second": {"HSE06": 6.3, "HISS": 5.5, "r²SCAN": 6.8}, "spread_in_decades": 1.3, "rate_over_that_with_D_for_every_moving_H": 3.9}, "reverse at 400 °C": {"log10_per_second": {"HSE06": 9.2, "HISS": 8.8, "r²SCAN": 9.5}, "spread_in_decades": 0.7, "rate_over_that_with_D_for_every_moving_H": 2.4}}, "electrons_in_HSE06": {"gap of amorphous InGaZnO₄, eV": 2.62, "start": {"iao_charges": {"H261": 0.34, "O96": -1.34, "O204": -0.9}}, "top": {"iao_charges": {"H261": 0.34, "O96": -1.22, "O204": -0.95}}, "end": {"iao_charges": {"H261": 0.36, "O96": -1.08, "O204": -0.94}}}, "ends_in_HSE06": {"start": [{"atom": "H261", "bonds_angstrom": {"O204": 1.001}}, {"atom": "O96", "bonds_angstrom": {"Zn49": 1.938, "Zn46": 1.978, "Zn50": 2.0}, "bond_angles_degrees": [87.4, 107.2, 158.5]}, {"atom": "O204", "bonds_angstrom": {"H261": 1.001, "Zn53": 1.996, "Hf162": 2.24, "In39": 2.375}, "bond_angles_degrees": [82.7, 93.8, 100.7, 102.0, 115.3, 143.6]}], "end": [{"atom": "H261", "bonds_angstrom": {"O96": 0.964}}, {"atom": "O96", "bonds_angstrom": {"H261": 0.964, "Zn49": 2.044, "Zn46": 2.052, "Zn50": 2.094}, "bond_angles_degrees": [88.4, 96.6, 96.8, 98.0, 113.6, 152.3]}, {"atom": "O204", "bonds_angstrom": {"Zn53": 1.941, "Hf145": 2.072, "Hf162": 2.094}, "bond_angles_degrees": [108.0, 112.7, 119.3]}]}, "near_atoms_in_HSE06_angstrom": {"start": {"H261": [0.13, 0.1, -0.2], "O204": [0.63, 0.4, -1.01], "O96": [-0.6, -0.49, 1.18], "Zn53": [-0.19, 2.22, -1.01], "O125": [0.68, -2.08, -0.93], "Zn46": [-2.14, -1.02, 0.06], "In39": [2.36, -0.92, -0.06], "Zn49": [-1.02, 1.22, 1.98], "O99": [-1.88, -0.17, -1.69], "Zn50": [0.02, -2.39, 1.06], "O110": [-0.03, 2.55, 0.86], "Hf162": [-0.15, -1.0, -2.58], "O102": [2.0, 0.71, 1.77], "Zn52": [0.98, -0.55, 2.92], "O70": [1.99, -2.1, 1.72], "O225": [3.39, 0.38, -1.45], "O219": [1.27, 0.09, -3.68], "O81": [-3.66, -0.86, 1.28], "O67": [1.35, 3.14, -2.06], "O215": [-0.47, 0.29, 3.99], "O103": [-1.38, -3.08, 2.41], "Hf145": [2.63, 1.52, -3.09]}, "top, those over 0.1 Å from the start": {"H261": [0.0, 0.0, 0.0], "O96": [-0.6, -0.41, 0.99], "Zn52": [1.13, -0.53, 3.05]}, "end, those over 0.1 Å from the start": {"H261": [-0.03, -0.06, 0.5], "O204": [0.95, 0.67, -1.78], "Zn53": [-0.39, 1.9, -1.09], "O125": [0.71, -1.88, -0.85], "Zn46": [-2.17, -0.98, -0.04], "In39": [2.49, -0.97, -0.01], "Zn49": [-0.94, 1.35, 2.15], "O99": [-1.7, 0.09, -1.57], "O110": [-0.02, 2.4, 0.73], "Hf162": [0.11, -0.99, -2.74], "Zn52": [1.18, -0.53, 3.1], "O225": [3.49, 0.31, -1.39], "O219": [1.51, -0.13, -4.08], "O67": [1.26, 3.39, -2.05], "Hf145": [2.47, 1.41, -2.99]}}, "run_times": ["r²SCAN relaxation in our DFT code (260 atoms): 120 s on 16 vCPUs (AMD EPYC).", "r²SCAN single point with a search for lower states in our DFT code, 4 runs (260 to 261 atoms): 162 to 211 s each on 32 vCPUs (AMD EPYC).", "sketches of the reaction's routes from a model of springs: 7 s on 2 vCPUs (AMD EPYC).", "searches for saddles and their ends with a learned potential, and not DFT (261 atoms): 29 s on one shared H100.", "r²SCAN single point in our DFT code, 4 runs (261 atoms): 60 to 82 s each on 16 vCPUs (AMD EPYC).", "r²SCAN relaxation of a reaction's end in our DFT code, 6 runs (261 atoms): 138 to 241 s each on 16 vCPUs (AMD EPYC, Intel Xeon).", "r²SCAN elastic band in our DFT code (261 atoms): 704 s on 32 vCPUs (Intel Xeon).", "HSE06 relaxation in our DFT code (260 atoms): 395 s on 32 vCPUs (AMD EPYC).", "HSE06 single point with a search for lower states in our DFT code, 2 runs (260 to 261 atoms): 63 to 70 s each on one H100.", "HSE06 relaxation of a reaction's end in our DFT code (261 atoms): 30 s on one H200.", "HSE06 relaxation of a reaction's end in our DFT code (261 atoms): 28 s on one H100.", "HSE06 elastic band in our DFT code (261 atoms): 114 s on one H200.", "HSE06 single point with a search for lower states in our DFT code, 2 runs (261 atoms): 60 to 63 s each on one H200.", "HISS single point with a search for lower states in our DFT code, 3 runs (260 to 261 atoms): 79 to 98 s each on one H200.", "HISS single point with a search for lower states in our DFT code (261 atoms): 88 s on one H100.", "r²SCAN displacements of hydrogen in our DFT code, 3 runs (261 atoms): 244 to 381 s each on 16 vCPUs (AMD EPYC)."]}